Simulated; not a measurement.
{"formula": "ScIrAs", "space_group": "P-62m", "property": "optical response and colour of a metal", "method": {"name": "r²SCAN", "program": "dft", "known_error": "In our tests on 21 metals, its reflectance near 633 nm missed the measured one by 4 percentage points in the median, but by 19 to 28 in copper, TiN and AuAl₂, and in an earlier test by 38 in VN."}, "notes": ["The spectrum is that of independent particles, without local fields or spin–orbit coupling. The free electrons' damping isn't calculated, but taken as 0.1 eV. The transitions between bands are smeared by 0.1 eV, and their lifetimes, which would smooth peaks and dips, are left out.", "A reflectance is a flat surface's at normal incidence, and the colour is that of its mirror reflection in daylight. They and ε are means over polarisations. The film is free-standing and has that mean ε, and the sunlight is AM1.5G. The sphere is far smaller than the wavelength, and a value for a range is a mean over photon energy. The dip is the lowest clear local minimum from 390 to 750 nm, and its place is only rough.", "The lowest plasmon is taken as the first energy at which ε₁ rises through zero with an ε₂ under 2, or under 5 if that zero is sharp. The strongest peak of energy loss can lie far higher. Over 8 eV ε₁ often grazes zero, so the plasmon can be many eV wide, and another zero could have counted. Its energy hasn't been tested against measurement."], "values": {"unscreened_plasma_energy_of_free_electrons_eV": 2.65, "least_unscreened_plasma_energy_over_polarisations_eV": 1.67, "polarisation_of_plasmon_and_onset": "along c", "lowest_plasmon_eV": 20.36, "interband_onset_eV": null, "reflectance_percent": {"450 nm": 43, "550 nm": 45, "633 nm": 45, "650 nm": 45}, "permittivity_at_633_nm": {"ε1": 8.3, "ε2": 16}, "dip_in_reflectance": {"wavelength_nm": 500, "reflectance_percent": 41}, "interband_ε2": {"0.5 eV": 28, "0.75 eV": 38, "1 eV": 21, "1.25 eV": 18, "1.5 eV": 18, "2 eV": 16, "3 eV": 17, "5 eV": 11}, "colour_CIELAB": {"L*": 72, "a*": 2, "b*": 1, "C*": 2}, "sunlight_absorbed_by_an_opaque_piece_percent": 51, "daylight_through_a_10_nm_film_percent": 29, "width_of_hyperbolic_range_eV": 0.0, "absorption_of_a_small_sphere_in_water_um2_per_um3": {"400 to 700 nm": 11, "700 to 1350 nm": 5.0}, "mean_interband_ε2_from_800_to_2500_nm": 24}, "structure": {"cell": {"a": 6.51, "c": 4.023}, "sites": [["Sc", "3f", 0.4224, 0, 0], ["Ir", "3g", 0.7534, 0, 0.5], ["As", "1a", 0, 0, 0], ["As", "2d", "1/3", "2/3", 0.5]], "relaxed_in": "r²SCAN", "starting_structure": "a calculated one, made by putting other elements into a structure from the Materials Project or the Crystallography Open Database and relaxing it with the learned potential PET-OMat"}, "ground_state": {"method": "r²SCAN", "program": "dft", "energy_above_hull_meV_per_atom": 25, "magnetic_order": "none"}, "notes_on_the_results": {"notes": ["The free electrons' plasma energy is 2.65 eV (1.7 across c and 3.9 along c). The plasmon is given for light polarised along c, where the crystal conducts best. That polarisation's ε₁ first rises through zero at 0.60 eV, but with an ε₂ of 38 that is too damped to count as a plasmon. The lowest zero that is sharp, or has little loss, is the plasmon at 20.36 eV.", "Up to 8 eV, the mean ε₂ of the transitions between bands has a local peak of 18 at 3.1 eV. For light polarised along c, the ε₂ of the transitions between bands is already over 1 at 0.3 eV, the lowest energy that is looked at, so no onset is given. A clear window, in which it stays under 1 just above the plasmon, is looked for only where the plasmon lies under 5 eV.", "At 633 nm, depending on the polarisation, it reflects 46% across c and 43% along c, a contrast of 3 points.", "The absorption of a small sphere of it in water has no strong, clear peak between 0.5 and 5 eV, but rises to 47 μm² per μm³ by 5 eV. The sphere's plasmon needs ε₁ near −3.5 and a small ε₂.", "From 0.82 eV to 1.83 eV, ε₁ is negative for one polarisation and positive for another, and that is the widest of several such stretches. But to count as hyperbolic it has to be larger in size than ε₂ in both, and no such range is 0.05 eV wide. Within that stretch it comes nearest at 1.00 eV, where ε is 6.5 + 15i across c and −9.8 + 35i along c."]}, "run_times": {"this_property": ["r²SCAN single point with independent-particle optics (9 atoms, 539 k-points, 140 bands, k·p interpolation between the k-points): 93 s on 4 vCPUs (AMD EPYC)."]}}